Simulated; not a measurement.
{"material": "amorphous Hf₆₆Y₃₄ oxynitride with 30% N", "family": "amorphous high-κ oxides", "design": {"base": "Hf", "second": "Y", "second_percent": 34, "third": null, "third_percent": 0, "fourth": null, "fourth_percent": 0, "nitrogen": 30}, "nominal_atomic_percent": {"Hf": 25.47, "N": 18.42, "O": 42.99, "Y": 13.12}, "method": "One cell of this glass, which learned potentials quenched from the melt and DFT then relaxed. One cell's values scatter about the glass's. Springs kept the hot anions from pairing. So fast a quench leaves more disorder than a real glass has, and the composition may really crystallise or unmix. VASP then calculated the cells in r²SCAN+rVV10 at one k-point, without spin. A cell counts as relaxed if no force is over 0.15 eV/Å. A learned potential proposes how the ions follow a strain or a field, and directions in which it slides are pinned. That can leave one cell's modulus a fifth too high. The moduli are Voigt's averages, an upper bound. Neighbours are counted within 1.32 times the cation's usual distance to its three nearest anions, and their means are over the cations. The mean bond length averages each kind of bond's median. The formation energy is from the elements' crystals and molecules, whose runs had their own cutoff and k-meshes, with no correction. The electrons' responses are plain r²SCAN's. The spectrum is of independent electrons on a finer mesh, with the empty bands raised by HSE06's shift. Tauc's line is fitted where α is 30,000 to 200,000 per cm, and no gap is given where it ends well below the cells' lowest transitions. The index is at 633 nm, from ε∞ in a finite field, with that spectrum's dispersion.", "check_against_measurements": {"summary": "Against measurements on dense films and bulk glasses of oxides and oxynitrides, this method's mean error, and its root-mean-square error in a change, were: density 1% low and 5% (45 cases); Young's modulus 18% low and 21% (29 cases); index 1% high and 3% (34 cases); dielectric constant κ 3% low and 37% (76 cases); Tauc gap 13% low and 23% (31 cases, and 1 with no value). Over amorphous materials of all sorts, they were 1% high and 2% for 50 bond lengths, and 1% high and 13% for 53 coordination numbers. No formation energy or thermal conductivity was compared.", "properties": {"density": {"bar": "met", "least_change_taken_as_resolved": "12%"}, "Young's modulus": {"bar": "missed, with an error in a change of 21% (23% among films), against a bar of 11% and 64% for predicting no change", "least_change_taken_as_resolved": "26%"}, "refractive index": {"bar": "missed, with an error in a change of 4.1% among films, against a bar of 3.5% and 19% for predicting no change", "least_change_taken_as_resolved": "7%"}, "dielectric constant κ": {"bar": "missed, with an error in a change of 37% (45% among films), against a bar of 15% and 90% for predicting no change", "least_change_taken_as_resolved": "57%"}, "Tauc gap": {"bar": "missed, with an error in a change of 23%, against a bar of 9% and 39% for predicting no change", "least_change_taken_as_resolved": "26%"}, "mean bond length": {"bar": "missed, with an error in a change of 2.7% among films, against a bar of 2% and 22% for predicting no change", "least_change_taken_as_resolved": "4%"}, "mean coordination number": {"bar": "missed, with an error in a change of 13% (15% among films), against a bar of 10% and 69% for predicting no change", "least_change_taken_as_resolved": "17%"}}}, "atoms_in_the_cell": {"Hf": 26, "N": 19, "O": 43, "Y": 13}, "density_g_per_cm3": 8.352, "youngs_modulus_gpa": 148.212, "mean_coordination": 5.897, "mean_bond_length_angstrom": 2.187, "formation_energy_ev_per_atom": -3.129, "static_dielectric_constant": 22.324, "refractive_index": 2.279, "tauc_gap_ev": 3.924, "bulk_modulus_gpa": 140.975, "shear_modulus_gpa": 55.938, "electronic_dielectric_constant": 4.949, "hse06_gap_between_levels_at_gamma_ev": 4.059, "failures": [], "structure_from_the_learned_potential": {"cubic_cell_side_angstrom": 11.038, "positions_angstrom": {"Hf": [[0.791, 10.984, 3.987], [8.439, 5.997, 10.224], [6.858, 7.382, 7.205], [2.702, 8.043, 1.566], [2.68, 7.025, 8.437], [9.307, 7.311, 4.743], [10.21, 10.49, 6.855], [4.67, 1.199, 6.866], [4.286, 10.565, 9.839], [3.788, 5.782, 5.543], [6.654, 2.154, 3.372], [0.385, 5.519, 10.943], [10.437, 7.735, 8.593], [1.206, 7.841, 5.055], [6.672, 4.714, 5.497], [4.536, 8.831, 4.668], [10.074, 2.971, 4.904], [8.792, 4.201, 2.221], [5.25, 7.588, 10.354], [2.6, 9.764, 7.146], [1.195, 1.997, 6.593], [0.689, 5.326, 3.25], [6.809, 9.919, 1.563], [9.156, 0.851, 1.774], [3.216, 2.692, 3.893], [7.959, 2.182, 7.077]], "N": [[7.839, 6.306, 5.684], [10.056, 7.168, 10.716], [1.139, 9.837, 5.726], [7.804, 2.531, 1.496], [3.732, 6.186, 9.873], [9.869, 9.64, 8.755], [10.928, 7.096, 6.394], [4.765, 2.049, 2.712], [7.609, 0.32, 3.028], [2.796, 0.565, 10.832], [9.796, 3.09, 7.033], [10.722, 4.55, 1.55], [11.033, 7.359, 3.43], [0.955, 3.703, 5.208], [5.391, 6.073, 6.848], [2.058, 1.169, 2.989], [8.318, 0.173, 6.998], [10.811, 1.055, 5.346], [5.785, 0.029, 0.266]], "O": [[8.62, 6.85, 8.334], [4.951, 6.925, 4.212], [5.43, 9.665, 3.105], [6.143, 1.299, 5.486], [2.659, 5.427, 7.187], [3.913, 8.793, 8.761], [8.238, 8.025, 3.07], [2.963, 1.682, 5.694], [1.134, 9.037, 0.798], [9.767, 4.534, 9.904], [8.077, 1.861, 9.244], [9.291, 9.192, 5.46], [6.673, 8.074, 0.75], [6.902, 4.518, 3.369], [1.742, 6.279, 1.294], [3.092, 7.902, 6.217], [6.447, 5.98, 9.763], [2.254, 6.239, 4.282], [3.963, 9.063, 0.358], [10.67, 1.238, 0.117], [4.499, 6.71, 1.406], [2.339, 4.003, 2.609], [9.772, 4.928, 3.99], [0.398, 0.703, 8.108], [4.136, 10.372, 5.96], [6.688, 3.721, 7.307], [6.519, 8.614, 8.976], [1.192, 3.18, 8.259], [0.886, 6.187, 8.987], [1.386, 8.754, 8.576], [8.627, 10.238, 0.596], [7.954, 2.949, 5.018], [4.58, 4.07, 4.918], [4.132, 2.855, 7.828], [7.928, 5.6, 1.125], [5.653, 0.542, 8.584], [2.788, 9.027, 3.344], [10.46, 10.487, 2.648], [4.704, 3.411, 10.531], [10.129, 2.312, 2.897], [3.069, 0.397, 8.167], [1.745, 3.822, 10.866], [6.256, 8.778, 5.856]], "Y": [[2.856, 2.424, 9.521], [0.931, 2.517, 1.493], [6.472, 6.675, 2.538], [3.575, 4.836, 0.799], [0.754, 10.48, 10.154], [7.468, 10.402, 5.076], [3.774, 0.185, 1.872], [5.061, 4.68, 8.568], [10.057, 8.467, 1.641], [7.773, 10.444, 9.152], [0.387, 4.959, 7.089], [6.439, 2.117, 10.802], [10.237, 2.487, 9.261]]}}, "structure_relaxed_by_dft": {"cubic_cell_side_angstrom": 11.03, "positions_angstrom": {"Hf": [[0.811, 10.955, 3.974], [8.427, 6.021, 10.224], [6.85, 7.379, 7.204], [2.698, 8.034, 1.582], [2.668, 7.018, 8.437], [9.305, 7.282, 4.754], [10.201, 10.496, 6.852], [4.676, 1.19, 6.855], [4.277, 10.553, 9.847], [3.774, 5.773, 5.531], [6.638, 2.159, 3.371], [0.395, 5.515, 10.933], [10.431, 7.741, 8.597], [1.215, 7.845, 5.05], [6.661, 4.7, 5.487], [4.537, 8.815, 4.682], [10.065, 2.967, 4.903], [8.795, 4.198, 2.229], [5.246, 7.571, 10.357], [2.62, 9.752, 7.158], [1.224, 1.992, 6.587], [0.699, 5.313, 3.25], [6.806, 9.908, 1.564], [9.151, 0.862, 1.761], [3.208, 2.696, 3.899], [7.948, 2.178, 7.074]], "N": [[7.831, 6.289, 5.705], [10.069, 7.184, 10.696], [1.149, 9.832, 5.743], [7.792, 2.531, 1.486], [3.722, 6.186, 9.876], [9.863, 9.653, 8.755], [10.923, 7.083, 6.383], [4.749, 2.037, 2.719], [7.593, 0.319, 3.009], [2.79, 0.568, 10.834], [9.793, 3.073, 7.016], [10.728, 4.543, 1.557], [0.001, 7.369, 3.425], [0.982, 3.71, 5.187], [5.389, 6.068, 6.831], [2.06, 1.169, 2.984], [8.294, 0.167, 6.986], [10.837, 1.057, 5.332], [5.787, 0.033, 0.26]], "O": [[8.614, 6.868, 8.336], [4.962, 6.912, 4.218], [5.428, 9.645, 3.106], [6.149, 1.3, 5.475], [2.66, 5.429, 7.179], [3.904, 8.779, 8.752], [8.217, 8.04, 3.104], [2.977, 1.656, 5.674], [1.149, 9.041, 0.811], [9.751, 4.547, 9.907], [8.077, 1.863, 9.225], [9.287, 9.171, 5.482], [6.682, 8.058, 0.748], [6.893, 4.517, 3.363], [1.741, 6.278, 1.279], [3.098, 7.896, 6.199], [6.434, 5.959, 9.753], [2.276, 6.258, 4.241], [3.965, 9.056, 0.37], [10.654, 1.247, 0.11], [4.493, 6.706, 1.407], [2.344, 3.999, 2.598], [9.768, 4.94, 3.992], [0.404, 0.712, 8.103], [4.155, 10.36, 5.967], [6.657, 3.696, 7.297], [6.502, 8.607, 8.991], [1.184, 3.191, 8.243], [0.879, 6.181, 8.977], [1.381, 8.751, 8.572], [8.619, 10.236, 0.589], [7.952, 2.95, 5.001], [4.581, 4.063, 4.908], [4.086, 2.855, 7.787], [7.962, 5.624, 1.144], [5.64, 0.557, 8.585], [2.771, 9.052, 3.357], [10.454, 10.489, 2.645], [4.673, 3.4, 10.507], [10.116, 2.321, 2.883], [3.074, 0.402, 8.161], [1.729, 3.818, 10.848], [6.248, 8.761, 5.855]], "Y": [[2.846, 2.423, 9.506], [0.939, 2.503, 1.482], [6.469, 6.675, 2.548], [3.568, 4.827, 0.806], [0.711, 10.469, 10.151], [7.465, 10.364, 5.045], [3.767, 0.152, 1.894], [5.037, 4.664, 8.546], [10.037, 8.462, 1.651], [7.759, 10.44, 9.156], [0.37, 4.947, 7.091], [6.434, 2.128, 10.768], [10.238, 2.494, 9.254]]}}, "run_times": ["melt and quench on the learned potential PET-MAD-S 1.6 (with VASP's single points, to correct its pressure), 6 runs (96 to 101 atoms): 9,879 to 17,465 s each on 4 vCPUs (AMD EPYC).", "r²SCAN+rVV10 relaxation in VASP, 6 runs (96 to 101 atoms): 366 to 761 s each on 16 vCPUs (AMD EPYC, Intel Xeon).", "r²SCAN response to a field in VASP, 4 runs (101 atoms): 1,741 to 2,472 s each on 16 vCPUs (AMD EPYC, Intel Xeon).", "r²SCAN+rVV10 force constants in VASP, 4 runs (101 atoms): 807 to 977 s each on 16 vCPUs (AMD EPYC).", "r²SCAN+rVV10 elastic constants in VASP, 6 runs (96 to 101 atoms): 888 to 1,412 s each on 16 vCPUs (AMD EPYC, Intel Xeon).", "HSE06 levels in VASP, 4 runs (101 atoms): 336 to 464 s each on 16 vCPUs (AMD EPYC, Intel Xeon).", "r²SCAN optical spectrum in VASP, 4 runs (101 atoms): 485 to 883 s each on 16 vCPUs (AMD EPYC, Intel Xeon)."]}